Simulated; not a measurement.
{"material": "ScAl₃ on N-terminated diamond(001)", "family": "contacts to diamond", "design": {"semiconductor": "diamond", "face": "(001)", "contact": "ScAl3", "termination": "N"}, "name": "ScAl₃ on N-terminated diamond(001)", "semiconductor": "diamond", "semiconductor_face": "(001)", "contact": "ScAl3", "contact_structure": "Cu₃Au type", "contact_space_group": "Pm-3m", "spin": "none, so any magnetic order is left out", "terminating_element": "N", "segregated_element": null, "method": "Periodic cells of alternating semiconductor and contact, each with two interfaces and its own orientation of the contact, which takes the strain. The learned potential PET-MAD chose each cell's endings and arrangement. Our DFT code then relaxed all but the semiconductor's middle in r²SCAN (PAW, 480 eV). A barrier joins r²SCAN's Fermi level to the bulk's HSE06 band edges through the electrostatic potential in that middle, with spin–orbit coupling in the valence edge. It and the interface energy are means of the cell's two interfaces. The interface energy is against the bulk semiconductor and the strained contact, whose strain energy is the learned potential's, at the chemical potentials given, which are in the middle of any range that is left free, and against the pure element for any added atoms. That with no reservoir has each cell at the potentials that favour it least, of those that the two crystals allow. A relaxation has settled once its forces are under 0.12 eV/Å and the next step promises under 0.03 eV, or once they are under 0.35 eV/Å and two steps have gained under 0.03 eV.", "check_against_measurements": {"summary": "This method failed its comparison with measurements on such contacts. Against published hole barriers of 38 contacts on bare or terminated diamond, it was 0.62 eV off (root mean square), and 0.31 eV too high on average. The difference between two contacts or terminations was 0.66 eV off, which ties with the 0.67 eV of predicting none. Compounds and interface energies are unchecked. That comparison came before terminated faces were made to keep their order, and a rerun of most of those cases was no better. The calculated gap is 5.30 eV, against a measured 5.47 (as quoted by Baumann and Nemanich, Journal of Applied Physics 83, 2072, 1998). So these values are this method's, and aren't known to be a real contact's.", "properties": {}}, "notes": ["with one cell, the barrier is that of the arrangement found, and another search could give a different one", "every interface is clean and at 0 K; the search lets the outer 3 to 4 Å of each crystal mix, which for a reactive metal can take up most or all of the contact, as that may be only 11 Å thick", "the search is short and can miss the lowest arrangement, and the barriers have no image lowering or band bending", "the k-mesh is shifted to leave out the zone's centre, so states at a band's very edge aren't sampled; a negative barrier means that the Fermi level lies in the band, and its size is rough", "VASP supplied the band edges' small steps from the k-mesh to the true extrema, and the spin–orbit shift", "each face has one terminating atom for each of its outer atoms, and the search favoured arrangements that keep that layer on it under the contact"], "electron_barrier_eV": 2.88, "hole_barrier_eV": 2.42, "hse06_band_gap_eV": 5.3, "interface_energy_J_per_m2": 1.71, "interface_energy_with_no_reservoir_J_per_m2": 2.05, "values_are": "means over the cells", "cells_without_a_result": 0, "barrier_standard_error_eV": 0.17, "barrier_standard_error_is": "from the 0.17 eV by which such a contact's cells usually scatter", "chemical_potentials_against_the_elements_eV": {"C": 0.0, "Sc": -0.98, "Al": -0.33}, "cells": [{"contact_face": "(100)", "contact_strains_percent": [-2.6, -2.6], "area_angstrom2": 31.7, "formula": "C85Al20N10Sc8", "electron_barrier_eV": 2.88, "hole_barrier_eV": 2.42, "interface_energy_J_per_m2": 1.71, "k_mesh": [6, 6, 1], "largest_force_eV_per_angstrom": 0.253, "relaxation_settled": true, "thickest_mixed_layer_angstrom": 0.0, "contact_atoms": 28, "contact_atoms_over_3.6_angstrom_from_the_semiconductors": 20, "structure_from_the_learned_potential": {"lattice_angstrom": [[2.518, 5.035, 0.0], [-5.035, 2.518, 0.0], [-0.61, -2.472, 31.701]], "species": ["Al", "Al", "Al", "Al", "Al", "Sc", "Al", "Sc", "N", "N", "N", "N", "N", "C", "C", "C", "C", "C", "C", "C", "C", "C", "C", "C", "C", "C", "C", "C", "C", "C", "C", "C", "C", "C", "C", "C", "C", "C", "C", "C", "C", "C", "C", "C", "C", "C", "C", "C", "C", "C", "C", "C", "C", "C", "C", "C", "C", "C", "C", "C", "C", "C", "C", "C", "C", "C", "C", "C", "C", "C", "C", "C", "C", "C", "C", "C", "C", "C", "C", "C", "C", "C", "C", "C", "C", "C", "C", "C", "C", "C", "C", "C", "C", "C", "C", "C", "C", "C", "N", "N", "N", "N", "N", "Sc", "Al", "Sc", "Al", "Al", "Al", "Al", "Al", "Sc", "Sc", "Al", "Al", "Al", "Al", "Al", "Al", "Sc", "Sc", "Al", "Al"], "cartesian_positions_angstrom": [[-1.622, 5.408, -11.713], [-2.828, 2.828, -11.668], [0.827, 4.049, -11.603], [-0.338, 1.486, -11.6], [-1.117, 3.731, -9.561], [-2.152, 1.126, -9.464], [-3.904, 3.814, -9.447], [-2.652, 6.345, -9.228], [-1.236, 5.021, -8.004], [-1.257, 2.508, -8.001], [-3.8, 2.539, -7.987], [-3.774, 5.039, -7.96], [1.266, 5.039, -7.907], [-0.006, 2.523, -7.14], [-2.516, 2.526, -7.143], [-2.51, 5.026, -7.111], [0.017, 5.032, -7.116], [2.501, 5.043, -7.092], [-2.508, 3.77, -6.229], [0.001, 3.774, -6.23], [-0.01, 6.302, -6.235], [-0.001, 1.271, -6.222], [-2.516, 6.292, -6.219], [-1.268, 1.265, -5.344], [1.262, 3.772, -5.341], [-3.773, 3.781, -5.342], [-1.252, 3.772, -5.338], [-1.265, 6.298, -5.341], [1.256, 5.036, -4.455], [-1.258, 2.519, -4.449], [-3.787, 2.524, -4.446], [-3.764, 5.036, -4.45], [-1.26, 5.032, -4.452], [0.0, 5.036, -3.561], [-2.518, 2.518, -3.561], [-2.518, 5.036, -3.561], [0.0, 0.0, -3.561], [0.0, 2.518, -3.561], [0.0, 6.294, -2.67], [-2.518, 3.777, -2.67], [-2.518, 6.294, -2.67], [0.0, 1.259, -2.67], [0.0, 3.777, -2.67], [1.259, 3.777, -1.78], [-1.259, 1.259, -1.78], [-1.259, 3.777, -1.78], [-1.259, 6.294, -1.78], [-3.777, 3.777, -1.78], [1.259, 5.036, -0.89], [-1.259, 2.518, -0.89], [-1.259, 5.036, -0.89], [-3.777, 2.518, -0.89], [1.259, 2.518, -0.89], [-2.518, 5.036, 0.0], [0.0, 0.0, 0.0], [0.0, 2.518, 0.0], [0.0, 5.036, 0.0], [-2.518, 2.518, 0.0], [-2.518, 6.294, 0.89], [0.0, 1.259, 0.89], [0.0, 3.777, 0.89], [-2.518, 1.259, 0.89], [-2.518, 3.777, 0.89], [-1.259, 3.777, 1.78], [-1.259, 6.294, 1.78], [-3.777, 3.777, 1.78], [1.259, 3.777, 1.78], [-1.259, 1.259, 1.78], [-1.259, 5.036, 2.67], [-3.777, 2.518, 2.67], [1.259, 2.518, 2.67], [1.259, 5.036, 2.67], [-1.259, 2.518, 2.67], [0.0, 2.518, 3.561], [0.0, 5.036, 3.561], [-2.518, 2.518, 3.561], [-2.518, 5.036, 3.561], [0.0, 0.0, 3.561], [-2.518, 1.261, 4.452], [0.001, 3.773, 4.453], [-2.521, 6.297, 4.446], [0.002, 1.257, 4.454], [-2.513, 3.781, 4.452], [-1.254, 6.293, 5.341], [1.249, 3.78, 5.334], [-3.769, 3.775, 5.339], [-1.266, 1.258, 5.336], [-1.25, 3.777, 5.337], [-3.78, 5.034, 6.213], [1.247, 5.04, 6.221], [-3.766, 2.52, 6.23], [-1.241, 5.033, 6.218], [-1.267, 2.517, 6.226], [-2.505, 5.05, 7.09], [-2.528, 7.541, 7.112], [-0.007, 2.523, 7.113], [0.005, 5.042, 7.144], [-2.513, 2.516, 7.141], [-2.523, 6.288, 7.902], [0.01, 3.781, 7.971], [-2.499, 3.799, 7.986], [-0.018, 1.242, 8.003], [-0.004, 6.298, 7.999], [1.305, 2.654, 9.232], [-1.224, 3.901, 9.446], [-3.916, 2.15, 9.467], [-1.311, 1.108, 9.561], [-1.032, 5.364, 11.595], [1.537, 4.207, 11.599], [-2.199, 2.815, 11.661], [0.382, 1.616, 11.71], [-0.327, 3.517, 13.754], [-4.093, 2.198, 13.785], [-1.559, 0.975, 13.715], [-2.854, 4.738, 13.798], [-0.954, 5.376, 15.856], [0.291, 1.595, 15.845], [1.56, 4.124, 15.84], [-2.212, 2.854, 15.852], [-0.294, 3.5, 17.912], [-4.134, 2.229, 17.941], [-1.589, 0.997, 17.988], [-2.836, 4.736, 17.904]]}, "structure_relaxed_in_r2scan": {"lattice_angstrom": [[2.518, 5.035, 0.0], [-5.035, 2.518, 0.0], [-0.67, -2.562, 31.566]], "species": ["Al", "Al", "Al", "Al", "Al", "Sc", "Al", "Sc", "N", "N", "N", "N", "N", "C", "C", "C", "C", "C", "C", "C", "C", "C", "C", "C", "C", "C", "C", "C", "C", "C", "C", "C", "C", "C", "C", "C", "C", "C", "C", "C", "C", "C", "C", "C", "C", "C", "C", "C", "C", "C", "C", "C", "C", "C", "C", "C", "C", "C", "C", "C", "C", "C", "C", "C", "C", "C", "C", "C", "C", "C", "C", "C", "C", "C", "C", "C", "C", "C", "C", "C", "C", "C", "C", "C", "C", "C", "C", "C", "C", "C", "C", "C", "C", "C", "C", "C", "C", "C", "N", "N", "N", "N", "N", "Sc", "Al", "Sc", "Al", "Al", "Al", "Al", "Al", "Sc", "Sc", "Al", "Al", "Al", "Al", "Al", "Al", "Sc", "Sc", "Al", "Al"], "cartesian_positions_angstrom": [[-1.549, 5.442, -11.676], [-2.745, 2.905, -11.677], [0.929, 4.097, -11.591], [-0.245, 1.559, -11.639], [-1.099, 3.743, -9.556], [-2.042, 1.125, -9.547], [-3.903, 3.806, -9.428], [-2.622, 6.321, -9.202], [-1.237, 5.017, -7.998], [-1.263, 2.506, -8.001], [-3.806, 2.526, -7.979], [-3.779, 5.032, -7.961], [1.261, 5.027, -7.922], [-0.009, 2.517, -7.14], [-2.525, 2.511, -7.146], [-2.515, 5.012, -7.11], [0.007, 5.022, -7.121], [2.501, 5.046, -7.089], [-2.515, 3.76, -6.235], [-0.004, 3.766, -6.235], [0.002, 6.29, -6.236], [0.0, 1.265, -6.227], [-2.511, 6.286, -6.216], [-1.257, 1.264, -5.341], [1.255, 3.771, -5.339], [-3.777, 3.781, -5.342], [-1.257, 3.769, -5.344], [-1.253, 6.291, -5.338], [1.258, 5.035, -4.452], [-1.261, 2.517, -4.448], [-3.776, 2.518, -4.452], [-3.776, 5.034, -4.447], [-1.257, 5.03, -4.45], [0.0, 5.036, -3.561], [-2.518, 2.518, -3.561], [-2.518, 5.036, -3.561], [0.0, 0.0, -3.561], [0.0, 2.518, -3.561], [0.0, 6.294, -2.67], [-2.518, 3.777, -2.67], [-2.518, 6.294, -2.67], [0.0, 1.259, -2.67], [0.0, 3.777, -2.67], [1.259, 3.777, -1.78], [-1.259, 1.259, -1.78], [-1.259, 3.777, -1.78], [-1.259, 6.294, -1.78], [-3.777, 3.777, -1.78], [1.259, 5.036, -0.89], [-1.259, 2.518, -0.89], [-1.259, 5.036, -0.89], [-3.777, 2.518, -0.89], [1.259, 2.518, -0.89], [-2.518, 5.036, 0.0], [0.0, 0.0, 0.0], [0.0, 2.518, 0.0], [0.0, 5.036, 0.0], [-2.518, 2.518, 0.0], [-2.518, 6.294, 0.89], [0.0, 1.259, 0.89], [0.0, 3.777, 0.89], [-2.518, 1.259, 0.89], [-2.518, 3.777, 0.89], [-1.259, 3.777, 1.78], [-1.259, 6.294, 1.78], [-3.777, 3.777, 1.78], [1.259, 3.777, 1.78], [-1.259, 1.259, 1.78], [-1.259, 5.036, 2.67], [-3.777, 2.518, 2.67], [1.259, 2.518, 2.67], [1.259, 5.036, 2.67], [-1.259, 2.518, 2.67], [0.0, 2.518, 3.561], [0.0, 5.036, 3.561], [-2.518, 2.518, 3.561], [-2.518, 5.036, 3.561], [0.0, 0.0, 3.561], [-2.519, 1.26, 4.451], [0.0, 3.776, 4.45], [-2.512, 6.295, 4.451], [0.001, 1.257, 4.451], [-2.514, 3.776, 4.451], [-1.253, 6.304, 5.347], [1.257, 3.782, 5.337], [-3.774, 3.773, 5.339], [-1.263, 1.264, 5.341], [-1.254, 3.781, 5.345], [-3.776, 5.033, 6.215], [1.256, 5.044, 6.228], [-3.773, 2.525, 6.243], [-1.242, 5.042, 6.227], [-1.267, 2.518, 6.236], [-2.498, 5.048, 7.086], [-2.528, 7.545, 7.12], [-0.014, 2.51, 7.11], [0.011, 5.049, 7.14], [-2.514, 2.524, 7.146], [-2.516, 6.289, 7.919], [0.005, 3.778, 7.957], [-2.503, 3.803, 7.98], [-0.016, 1.236, 8.001], [-0.001, 6.3, 8.002], [1.295, 2.624, 9.199], [-1.222, 3.91, 9.428], [-3.899, 2.049, 9.535], [-1.295, 1.098, 9.563], [-0.942, 5.3, 11.635], [1.582, 4.124, 11.593], [-2.138, 2.759, 11.673], [0.404, 1.562, 11.681], [-0.307, 3.462, 13.726], [-4.049, 2.131, 13.754], [-1.526, 0.907, 13.62], [-2.823, 4.681, 13.719], [-0.925, 5.323, 15.78], [0.319, 1.542, 15.782], [1.59, 4.068, 15.77], [-2.182, 2.792, 15.801], [-0.267, 3.454, 17.816], [-4.111, 2.166, 17.842], [-1.559, 0.953, 17.946], [-2.808, 4.682, 17.842]]}}], "notes_on_the_results": {"notes": ["the search could add or remove atoms at the chemical potentials given, as if from a reservoir, and the interface energy includes what that gained; had the two crystals been their only source, with pure elements left over, the same cells would give 2.05 J/m², or less if those elements reacted in turn"]}, "run_times": ["structure search with the learned potential PET-MAD (123 atoms): 1,356 s on 16 vCPUs (AMD EPYC).", "r²SCAN relaxation in our DFT code (123 atoms): 132 s on 16 vCPUs (AMD EPYC).", "r²SCAN single point in our DFT code (123 atoms): 267 s on 16 vCPUs (Intel Xeon)."]}